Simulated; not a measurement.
{"formula": "YMnInS3", "space_group": "Pnma", "property": "relaxed structure and formation energy", "method": {"name": "r²SCAN+rVV10", "program": "dft", "known_error": "On layered crystals in our tests, it missed measured formation enthalpies by 0.08 eV per atom and volumes by 1.9% on average. Its competing phases and elements may have used any of our builds. Put on one zero, their energies agreed within 0.13 meV per atom in nine of ten, but about one magnetic run in fifty ended in another state."}, "notes": ["The hull is built from a list of measured and predicted phases of these elements, in the same method. Most of those were relaxed by a learned potential and then loosely by DFT, which in a few left the potential's cell as it was.", "In our tests the cohesive energies of 22 transition metals missed by 0.4 eV per atom on average, and a compound carries its elements' errors in proportion.", "A label such as S1 counts that element's sites, in the structure's order.", "Our list of phases has no other structure of this formula, so none was compared.", "Without a U, the gap in r²SCAN+rVV10 of a compound with moments on an open d shell can be several times too narrow.", "r²SCAN+rVV10 can choose the wrong magnetic order, or give one to a crystal that really has none."], "values": {"formation_energy_eV_per_atom": -1.4, "energy_above_hull_meV_per_atom": 96, "cohesive_energy_eV_per_atom": 4.68, "band_gap_eV": 1.47, "gap_is_direct": false, "least_direct_gap_eV": 1.92, "density_g_per_cm3": 3.99, "volume_Å3_per_atom": 24.61, "magnetic_order": "antiferromagnetic", "kind_of_order_is_decided_in_this_method": true, "net_moment_μB_per_formula_unit": 0.0, "dimensions_of_bonding": 2, "is_polar": false, "nearest_neighbours_Å": {"Mn–S": 2.36, "Y–S": 2.7, "In–S": 2.92}, "neighbours": {"Y": "6 S at 2.70 to 2.77 Å [YS₆ octahedron, angles 87 to 94°]", "Mn": "4 S (1 at 2.36, 1 at 2.39 and 2 at 2.44 Å), 2 Mn at 2.97 Å, 2 Y at 3.41 Å and 2 In at 3.56 Å [MnS₄ tetrahedron, angles 104 to 131°]", "In": "7 S (2 at 2.92, 1 at 3.27 and 4 at 3.53 Å) and 2 Mn at 3.56 Å", "S1": "3 Y (1 at 2.70 and 2 at 2.77 Å) and 2 In at 2.92 Å", "S2": "1 Mn at 2.39 Å, 2 Y at 2.71 Å and 1 In at 3.27 Å", "S3": "3 Mn (1 at 2.36 and 2 at 2.44 Å) and 1 Y at 2.76 Å"}, "shortest_distances_of_other_pairs_Å": {"Y–Y": 3.96, "In–In": 3.96}, "lowest_mixture_of_other_formulas": [{"formula": "Y2S3", "space_group": "Pnma", "share_of_atoms": 0.417, "formation_energy_eV_per_atom": -2.427, "structure_is_from": "the Materials Project"}, {"formula": "MnS", "space_group": "F-43m", "share_of_atoms": 0.333, "formation_energy_eV_per_atom": -1.103, "structure_is_from": "the Materials Project"}, {"formula": "InS", "space_group": "Pnnm", "share_of_atoms": 0.167, "formation_energy_eV_per_atom": -0.706, "structure_is_from": "the Materials Project"}, {"formula": "In", "share_of_atoms": 0.083}], "energy_above_that_mixture_meV_per_atom": 96}, "structure": {"cell": {"a": 13.666, "b": 3.956, "c": 10.922}, "sites": [["Y", "4c", 0.0251, 0.25, 0.1545], ["Mn", "4c", 0.4648, 0.25, 0.9086], ["In", "4c", 0.2455, 0.25, 0.4717], ["S", "4c", 0.1015, 0.25, 0.9262], ["S", "4c", 0.3567, 0.25, 0.7364], ["S", "4c", 0.4327, 0.25, 0.1207]], "relaxed_in": "r²SCAN+rVV10", "before_relaxation": {"source": "a calculated one from the Open Quantum Materials Database", "space_group": "Pnma", "cell": {"a": 13.555, "b": 3.978, "c": 11.108}, "sites": [["Y", "4c", 0.0236, 0.25, 0.1529], ["Mn", "4c", 0.4519, 0.25, 0.9017], ["In", "4c", 0.2413, 0.25, 0.4784], ["S", "4c", 0.1033, 0.25, 0.928], ["S", "4c", 0.3524, 0.25, 0.7272], ["S", "4c", 0.4408, 0.25, 0.1205]]}}, "notes_on_the_results": {"notes": ["DFT reaches this structure both by itself and after a learned potential has taken the relaxation's first steps. No distortion of lower symmetry was looked for, except any that an order of spins or orbitals brings, so the crystal may be unstable against one.", "Through its 6 S, Y shares edges with 4 Y, 2 Mn and 4 In, and corners with 1 Mn and 6 In. Through its 4 S, Mn shares edges with 2 Y, 2 Mn and 3 In, and corners with 1 Y, 2 Mn (Mn–S–Mn 108°) and 3 In. Through its 7 S, In shares faces with 2 In, edges with 4 Y and 3 Mn, and corners with 6 Y, 3 Mn and 4 In.", "The strongest bonds, judged by their lengths, form layers, and the shortest contact between those is In–S at 3.53 Å.", "The formation energy is relative to hcp Y (ferromagnetic in r²SCAN+rVV10, unlike the real metal; the moments lower that metal by about 40 meV per Y atom), antiferromagnetic δ-Mn (lower in r²SCAN+rVV10 than its usual form), fcc In and orthorhombic S₈.", "The Y₂S₃ in the mixture lies 10 meV per atom below a measured form, which is in space group P2_1/m (COD 4030479).", "The MnS in the mixture lies 13 meV per atom below its usual form, which is in space group Fm-3m (COD 9008675).", "The band gap is indirect, from Γ to the zone-boundary point k = (0, 0.5, 0). The least direct gap lies at a point near k = (0, 0, 0.03). Here k is in the reciprocal axes of the conventional cell."]}, "run_times": {"relaxation_and_ground_state": ["The learned potential PET-OMat, first guess at the structure, which DFT may not use (24 atoms): 8 s on 4 vCPUs (AMD EPYC).", "r²SCAN+rVV10 single point, 24 runs (spin-polarised): from 11 s (24 atoms, 20 k-points) to 49 s (24 atoms, 96 k-points) on 16 vCPUs (Intel Xeon), summing to 10 min.", "r²SCAN+rVV10 relaxation, 7 runs (24 atoms, spin-polarised): from 16 s (84 k-points, 2 steps) to 76 s (20 k-points, 11 steps) on 16 vCPUs, summing to 4.2 min.", "r²SCAN+rVV10 single point with band energies, 3 runs (24 atoms, 72 k-points, spin-polarised): from 33 s (bands at 10 k-points) to 89 s (bands at 64 k-points) on 16 vCPUs (Intel Xeon), summing to 2.8 min.", "Together these used 4.7 vCPU-hours."]}}